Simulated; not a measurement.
{"formula": "C16H18N4S2", "space_group": "P2_1/c", "property": "orbital make-up of the electronic states", "method": {"name": "r²SCAN+rVV10, with Löwdin's projections of the states", "program": "our DFT code", "known_error": "In our tests on 61 crystals, our DFT code and VASP agreed within 0.05 eV on a centre and 1 point on a share nine times in ten, but another choice of orbitals often changes a share by 10 to 60% of itself, and typically moves a centre by 0.1 eV, or by 0.3 for an early metal's d and 0.7 for a metal's p."}, "notes": ["Our DFT code projects the states on free atoms' orbitals, made orthogonal by Löwdin's method, and our own script averages over energy, so counts and shares are approximate.", "A shell's centre is the mean energy of the middle 80% of its filled states, over all its element's atoms, and its marks are the means around their 10% and 90% points. Its count includes its share of the bonds, so a formally empty shell has one too.", "Energies are from the valence-band top, and states are counted down to −12 eV. A shell may have gaps between its marks, so its centre is a mean and needn't be a level. Weight in a distant band can pull a mark far out, and the centre too.", "The shares of the highest filled and the lowest empty state are means over any states that are degenerate with them. Those within 0.3 eV can differ, since a flatter band nearby can outweigh that state.", "The rest of the states lies in shells that aren't named, such as most elements' outer s, or in no orbital, as between the atoms.", "The remaining notes are on the crystal's structure and ground state.", "In a crystal of molecules, the gap in r²SCAN+rVV10 was typically 35 to 45% narrower than by G₀W₀ in our tests."], "caution": "Some of these results are doubtful; see the notes after them.", "structure": {"cell": {"a": 10.444, "b": 5.965, "c": 13.055, "beta": 104.67}, "sites": [["C", "4e", 0.0431, 0.1954, 0.092], ["C", "4e", 0.0762, 0.0827, 0.1884], ["C", "4e", 0.1411, 0.1882, 0.5601], ["C", "4e", 0.2061, 0.0945, 0.2487], ["C", "4e", 0.2694, 0.1856, 0.6257], ["C", "4e", 0.3743, 0.6904, 0.1373], ["C", "4e", 0.3758, 0.051, 0.5964], ["C", "4e", 0.4428, 0.5685, 0.5097], ["H", "4e", 0.003, -0.012, 0.2162], ["H", "4e", 0.0575, 0.6897, 0.4571], ["H", "4e", 0.1199, 0.1011, 0.4847], ["H", "4e", 0.2362, 0.0085, 0.3245], ["H", "4e", 0.2756, 0.7373, 0.6083], ["H", "4e", 0.3596, 0.0463, 0.5104], ["H", "4e", 0.4004, 0.691, 0.2237], ["H", "4e", 0.4383, 0.1594, 0.8476], ["H", "4e", 0.4727, 0.1253, 0.631], ["N", "4e", 0.3012, 0.2078, 0.2189], ["N", "4e", 0.4678, 0.6691, 0.6029], ["S", "4e", 0.2985, 0.5851, 0.4185]], "relaxed_in": "r²SCAN+rVV10", "starting_structure": "a measured one from the Crystallography Open Database"}, "values": {"filled_shells": {"C 2p": {"electrons_per_atom": 2.8, "centre_eV": -5.36, "lower_mark_eV": -9.8, "upper_mark_eV": -1.7}, "H 1s": {"electrons_per_atom": 0.7, "centre_eV": -6.03, "lower_mark_eV": -10.4, "upper_mark_eV": -3.3}, "N 2p": {"electrons_per_atom": 3.6, "centre_eV": -4.99, "lower_mark_eV": -10.3, "upper_mark_eV": -1.0}, "S 3p": {"electrons_per_atom": 4.4, "centre_eV": -1.43, "lower_mark_eV": -5.1, "upper_mark_eV": 0.0}}, "shares_within_0.3_eV_of_the_valence_band_top_percent": {"S 3p": 89, "C 2p": 4, "N 2p": 4, "the rest": 3}, "shares_within_0.3_eV_of_the_conduction_band_bottom_percent": {"C 2p": 39, "N 2p": 27, "S 3p": 27, "H 1s": 2, "the rest": 5}, "shares_of_the_highest_filled_state_percent": {"S 3p": 88, "C 2p": 5, "N 2p": 4, "the rest": 3}, "shares_of_the_lowest_empty_state_percent": {"C 2p": 38, "S 3p": 31, "N 2p": 25, "H 1s": 2, "the rest": 5}}, "ground_state": {"method": "r²SCAN+rVV10", "program": "our DFT code", "energy_above_hull_meV_per_atom": 184, "magnetic_order": "none"}, "notes_on_the_results": {"notes": ["What a shell has below the lowest energy that is counted, as in the 2s bands of N, O and F, is left out, so its count can be short. That limit may run through a band here, so the marks and centres of H 1s and N 2p may depend on it.", "The remaining notes are on the crystal's structure and ground state.", "Its volume ends 6% smaller than in the measured structure from which it began. The calculation leaves out thermal and zero-point expansion."]}, "run_times": {"this_property": ["Our DFT code, r²SCAN+rVV10 single point with density of states (80 atoms, 45 k-points, 300-point k-mesh for the density of states): 6.5 min on 16 vCPUs (Intel Xeon)."]}}